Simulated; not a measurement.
{"formula": "PdAu4", "space_group": "C2/m", "property": "surface energy and work function", "of": {"face": "(2 0 1)", "termination": "PdAu4, with PdAu4 at 2.44 Å beneath it as cut"}, "method": {"name": "r²SCAN on a slab", "program": "dft", "known_error": "In our r²SCAN tests, work functions were 0.2 eV too low on average and up to 0.7 (37 faces of 16 crystals), and five elements' mean surface energies within 21% of measurement; compounds' are untested."}, "notes": ["The surface stress is rough: in our test on one face of a metal, it went from 0.8 to 1.9 N/m with the mesh and the thickness.", "The cut breaks 17.1 Au–Au (2.82 to 2.86 Å) and 11.4 Pd–Au (2.82 to 2.84 Å) bonds per nm², for the two new faces together.", "The slab is bare and stoichiometric. A learned potential (PET-OMat) chose its cut and starting positions, from which r²SCAN relaxed it, with its middle held. A reconstruction may have been missed, and no other thickness was tried.", "The values leave out spin–orbit coupling."], "caution": "The crystal's structure or ground state is in some doubt; see the notes after the results.", "values": {"surface_energy_J_per_m2": 0.95, "work_function_eV": 5.2, "tensile_surface_stress_averaged_over_directions_N_per_m": 2.6, "outer_atoms_move_out_from_slab_middle_A": {"Au": 0.03, "Pd": -0.08}}, "structure": {"cell": {"a": 7.544, "b": 4.873, "c": 4.965, "beta": 110.32}, "sites": [["Pd", "2a", 0, 0, 0], ["Au", "4i", 0.1996, 0, 0.6008], ["Au", "4i", 0.3985, 0, 0.197]], "relaxed_in": "r²SCAN", "starting_structure": "a calculated one from the Alexandria database", "slab": {"atoms": 30, "thickness_A": 14.6, "surface_cell": {"a": 4.87, "b": 7.6, "gamma": 108.7}}}, "ground_state": {"method": "r²SCAN", "program": "dft", "energy_above_hull_meV_per_atom": 18, "magnetic_order": "none"}, "notes_on_the_results": {"notes": ["The remaining notes are on the crystal's structure and ground state.", "Another structure of this formula, one built by analogy in space group P4_2/m, lies 14 meV per atom below the crystal."]}, "run_times": {"this_property": ["The learned potential PET-OMat, first guess at the structure, which DFT may not use (5 atoms): 9 s on 4 vCPUs (AMD EPYC).", "The learned potential PET-OMat, screening and relaxations of candidate slabs, 3 runs (at most 112 atoms): from 35 s (1 face) to 2.5 min (14 faces) on 16 vCPUs, summing to 3.8 min.", "r²SCAN relaxation in a fixed cell, 3 runs (cell with vacuum, 4 steps): from 23 s (15 atoms, 81 k-points) to 72 s (20 atoms, 72 k-points) on 16 vCPUs, summing to 2.6 min.", "r²SCAN single point, 6 runs: from 15 s (5 atoms, 2,366 k-points) to 99 s (20 atoms, 143 k-points, cell with vacuum) on 16 vCPUs (Intel Xeon), summing to 4.6 min.", "Together these used 2.9 vCPU-hours.", "These runs were for 3 cuts of its faces together."]}}